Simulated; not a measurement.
{"material": "amorphous SiO₂/largely crystalline HfO₂ with an oxide layer of 50% Pr and 50% Zr", "family": "dipole layers between amorphous silica and largely crystalline hafnia", "design": {"dopant": "Zr", "codopant": "Pr", "share": 50}, "added_cations_1e14_per_cm2": {"Pr": 3.63, "Zr": 3.63}, "method": "Learned potentials made this structure. NEP89 quenched the two films, and PET-MAD relaxed them, and then, with every mass set to 25 u, melted the middle of the stack at 5000 K, held it at 3200 K for 4.5 ps, cooled it to 1400 K in 9 ps and then to 100 K, and relaxed it. r²SCAN in our DFT code at 500 eV (PAW, Γ point, dipole correction) then relaxed it for up to 12 steps, towards 0.12 eV/Å. Atoms tagged 0 stayed where the potentials put them, and those tagged 2 moved as one body. The undoped stacks' and crystalline oxides' values were calculated beforehand in our DFT code, with the same PAW files. A threshold shift is the vacuum step of a blank, which is the same stack with a layer of HfO₂, less this stack's. The learned potential is poor for open 4f shells, so it melted La in place of Pr, and only the DFT relaxation tells the two apart. There Pr is trivalent, with its 4f electrons held in the core, so their levels are left out of the gap.", "check_against_measurements": "This method missed its check: for six elements, differences between mean shifts were 0.32 V off, where 0.25 was allowed and predicting no change gives 0.44. That supports a large change's direction, and not its size. The other quantities are unchecked. No measured shift was compared for Pr. No measured shift was compared for Zr.", "limits": "There is no silicon channel, gate metal or fixed charge, and the layer was put at the interface by hand. The potentials have no explicit long-range electrostatics. PET-MAD's energies favour large dipoles more than r²SCAN's do, so it probably exaggerates differences between layers. The slab's free faces can set its gap. The melt's height is fixed by an assumed volume for each oxide, which the added thickness mostly repeats.", "note": "This is one small glass. Its step scatters from glass to glass by 0.6 to 1.2 V, depending on the layer, so only the mean of many is a prediction. A state's shares are as our DFT code divides it among the atoms, and another division would give other shares.", "caution": "Some of these results are doubtful; see the notes after them.", "zero_of_the_shifts": "The blank only adds HfO₂ to HfO₂, which should shift nothing, yet its vacuum step lies 0.26 ± 0.05 V from that of the stack with no layer, for an unknown cause. So the zero of these shifts is unsure by about that much, and those from the blank were mostly more negative than the measured ones.", "threshold_shift_of_all_cells_V": {"mean": -0.477, "standard_error": 0.066, "cells": 127, "mean_from_the_stack_with_no_layer": -0.214}, "r2SCAN": {"vacuum_step_hafnia_less_silica_eV": -0.485, "slab_gap_eV": 3.986, "highest_filled_state_shares": {"Si": 0.0, "O": 0.95, "Hf": 0.03, "Zr": 0.01, "Pr": 0.0}, "lowest_empty_state_shares": {"Si": 0.0, "O": 0.44, "Hf": 0.55, "Zr": 0.0, "Pr": 0.01}, "threshold_shift_V": -0.366, "largest_force_left_eV_per_angstrom": 0.084, "dopants": {"Pr": {"effective_coordination_number": 5.74, "oxygen_bond_angstrom": 2.435, "share_of_its_oxygens_on_Si": 0.26, "share_of_its_oxygens_on_Hf": 0.42}, "Zr": {"effective_coordination_number": 5.28, "oxygen_bond_angstrom": 2.081, "share_of_its_oxygens_on_Si": 0.18, "share_of_its_oxygens_on_Hf": 0.47}}, "Si_O_Si_bridges": 46, "oxygens_on_one_Si": 4, "O_O_bonds": 0}, "structure_from_the_learned_potentials": {"cell_angstrom": [10.5, 10.5, 29.0], "elements": "Si O Si O O O O O O Si O O O O Si Si O Si O Si O O O O Si O Si Si O O Si O O Si Si Si O O O Si O Si O O O Si Si Si Si O O O O O O O O O O O Si Si O O Si O O Si O O O O O O O Hf Hf O O Hf O O O Hf O O Hf O Hf O O Hf O Hf O O Hf Hf O O Hf O O Hf O O O O Hf Hf Hf O O O O O Hf O Hf O O O O O O O O Hf Hf O O O Hf Hf Hf O O O O O O Hf Hf O Zr Zr Zr O O O O O Pr O Pr Zr Pr O O O O Pr O O O O", "tags": "0001010000110101000111100111100111110110010100100001100100011101111000111121211111212121212121111122121121212222111221222221121112212212122212221111111111111111111111", "positions_angstrom": [[9.522, 5.212, 6.343], [1.116, 10.161, 7.553], [8.882, 2.516, 6.336], [8.542, 7.983, 12.89], [2.77, 6.05, 5.51], [8.209, 3.004, 12.327], [8.828, 3.955, 5.559], [6.67, 3.954, 8.909], [2.35, 8.626, 5.628], [1.227, 9.735, 5.964], [2.981, 7.041, 11.84], [0.509, 7.682, 12.351], [7.623, 1.512, 6.069], [4.668, 8.308, 10.012], [9.323, 7.994, 6.283], [3.348, 4.432, 9.077], [2.025, 3.406, 5.248], [4.542, 7.228, 8.794], [2.175, 1.933, 7.299], [2.854, 0.435, 11.1], [8.223, 0.848, 10.78], [0.676, 1.844, 9.389], [2.183, 1.877, 11.477], [5.944, 7.46, 7.975], [6.15, 8.318, 6.595], [4.314, 0.552, 11.708], [9.504, 7.071, 12.023], [10.234, 8.026, 9.368], [2.796, 0.344, 9.471], [8.635, 5.38, 7.71], [1.447, 2.0, 5.841], [7.137, 9.042, 10.231], [6.142, 2.351, 10.817], [5.939, 8.318, 11.086], [9.223, 4.07, 11.661], [1.257, 2.825, 10.555], [1.71, 0.561, 5.121], [4.215, 3.104, 9.34], [5.686, 9.133, 12.491], [3.375, 7.465, 6.079], [9.518, 6.581, 5.5], [7.296, 1.77, 11.764], [7.717, 8.217, 6.175], [4.21, 5.757, 9.44], [3.365, 7.484, 7.704], [2.111, 4.739, 6.224], [1.818, 8.015, 11.4], [8.258, 4.146, 8.686], [6.875, 0.624, 7.235], [3.033, 4.495, 7.52], [9.944, 7.774, 7.789], [6.558, 1.025, 12.99], [0.211, 3.375, 11.692], [5.924, 9.937, 6.687], [8.842, 2.826, 7.934], [9.741, 9.519, 9.794], [4.935, 7.755, 5.624], [0.576, 4.932, 6.723], [10.242, 9.147, 5.594], [1.292, 7.884, 9.842], [8.238, 10.111, 9.71], [5.756, 2.697, 9.306], [5.98, 1.523, 8.227], [9.398, 7.045, 10.384], [5.182, 0.103, 13.02], [8.936, 4.314, 10.116], [6.049, 6.807, 11.634], [1.67, 0.915, 8.451], [10.326, 1.927, 5.964], [8.086, 10.448, 8.08], [2.006, 4.152, 9.975], [2.055, 9.638, 11.722], [8.146, 8.196, 16.99], [8.417, 0.601, 20.297], [1.472, 4.56, 23.875], [9.843, 1.851, 16.875], [8.478, 6.005, 22.345], [9.059, 0.567, 15.393], [2.175, 9.31, 15.425], [10.089, 9.806, 19.613], [1.111, 0.925, 16.835], [0.096, 8.158, 18.397], [6.721, 2.169, 21.869], [6.936, 1.729, 19.319], [1.466, 2.116, 23.812], [7.712, 1.827, 17.422], [3.221, 3.412, 23.451], [2.966, 8.128, 17.627], [6.722, 3.419, 23.455], [3.046, 2.179, 19.038], [4.976, 9.81, 23.871], [3.4, 0.214, 19.211], [10.219, 7.412, 21.854], [4.347, 7.042, 18.689], [8.132, 3.343, 19.809], [6.271, 9.389, 15.616], [7.731, 10.201, 16.764], [6.519, 9.037, 20.058], [6.726, 10.139, 22.058], [8.478, 9.817, 23.869], [3.449, 3.865, 19.906], [3.226, 4.883, 22.059], [3.272, 5.066, 18.2], [6.783, 4.932, 19.538], [10.222, 10.138, 22.048], [5.563, 3.32, 19.196], [3.22, 2.162, 21.864], [1.551, 5.935, 16.124], [4.976, 0.753, 22.349], [10.225, 8.666, 23.437], [1.473, 0.75, 22.337], [10.214, 2.166, 21.858], [6.65, 10.22, 18.471], [3.89, 0.133, 17.246], [8.586, 5.782, 20.261], [8.474, 2.124, 23.821], [4.976, 6.001, 22.348], [9.487, 0.061, 17.955], [3.227, 8.664, 23.442], [6.736, 7.417, 21.863], [3.229, 7.41, 21.859], [3.227, 10.135, 22.051], [4.97, 4.562, 23.879], [3.562, 4.759, 13.85], [4.478, 8.808, 19.676], [1.475, 7.369, 23.807], [5.155, 0.716, 20.239], [8.736, 7.008, 18.474], [10.019, 4.185, 19.901], [8.485, 7.373, 23.82], [6.724, 4.89, 22.066], [8.518, 8.505, 19.896], [8.473, 0.757, 22.343], [1.474, 5.996, 22.341], [1.316, 4.399, 17.383], [4.968, 2.119, 23.825], [1.531, 1.504, 14.168], [4.98, 7.37, 23.818], [8.475, 4.567, 23.876], [10.224, 4.884, 22.055], [4.825, 5.586, 20.221], [6.73, 8.667, 23.447], [10.221, 3.413, 23.447], [1.476, 9.81, 23.862], [4.244, 8.858, 15.958], [1.134, 7.868, 16.624], [4.534, 6.319, 13.015], [4.276, 7.667, 14.368], [0.108, 3.534, 15.933], [6.447, 7.215, 19.17], [6.063, 5.623, 14.369], [0.116, 2.918, 18.482], [0.175, 9.926, 14.04], [10.195, 8.199, 15.3], [1.479, 3.809, 14.051], [2.692, 1.139, 15.779], [7.379, 7.423, 14.852], [4.318, 0.197, 14.375], [2.819, 3.205, 16.083], [1.54, 4.528, 20.213], [5.077, 6.994, 16.827], [4.746, 4.774, 16.006], [10.301, 5.496, 18.321], [9.389, 5.463, 12.482], [1.5, 0.006, 20.056], [7.484, 5.388, 17.785]]}, "structure_after_r2SCAN": {"cell_angstrom": [10.5, 10.5, 29.0], "elements": "Si O Si O O O O O O Si O O O O Si Si O Si O Si O O O O Si O Si Si O O Si O O Si Si Si O O O Si O Si O O O Si Si Si Si O O O O O O O O O O O Si Si O O Si O O Si O O O O O O O Hf Hf O O Hf O O O Hf O O Hf O Hf O O Hf O Hf O O Hf Hf O O Hf O O Hf O O O O Hf Hf Hf O O O O O Hf O Hf O O O O O O O O Hf Hf O O O Hf Hf Hf O O O O O O Hf Hf O Zr Zr Zr O O O O O Pr O Pr Zr Pr O O O O Pr O O O O", "tags": "0001010000110101000111100111100111110110010100100001100100011101111000111121211111212121212121111122121121212222111221222221121112212212122212221111111111111111111111", "positions_angstrom": [[9.522, 5.212, 6.343], [1.116, 10.161, 7.553], [8.882, 2.516, 6.336], [8.686, 7.881, 12.976], [2.77, 6.05, 5.51], [8.212, 2.953, 12.322], [8.828, 3.955, 5.559], [6.67, 3.954, 8.909], [2.35, 8.626, 5.628], [1.227, 9.735, 5.964], [3.146, 7.065, 11.709], [0.627, 7.545, 12.262], [7.623, 1.512, 6.069], [4.692, 8.382, 9.924], [9.323, 7.994, 6.283], [3.346, 4.432, 9.076], [2.025, 3.406, 5.248], [4.542, 7.228, 8.794], [2.175, 1.933, 7.299], [2.864, 0.393, 11.126], [8.298, 0.902, 10.682], [0.657, 1.829, 9.373], [2.226, 1.889, 11.443], [5.944, 7.46, 7.975], [6.15, 8.318, 6.595], [4.321, 0.434, 11.764], [9.575, 7.007, 12.012], [10.264, 8.008, 9.361], [2.797, 0.361, 9.484], [8.635, 5.38, 7.71], [1.447, 2.0, 5.841], [7.211, 9.069, 10.177], [6.14, 2.304, 10.814], [6.028, 8.232, 10.904], [9.235, 4.016, 11.663], [1.256, 2.812, 10.514], [1.71, 0.561, 5.121], [4.222, 3.116, 9.349], [5.71, 8.877, 12.367], [3.375, 7.465, 6.079], [9.518, 6.581, 5.5], [7.334, 1.716, 11.712], [7.717, 8.217, 6.175], [4.193, 5.762, 9.435], [3.365, 7.484, 7.704], [2.111, 4.739, 6.224], [1.911, 7.939, 11.302], [8.258, 4.146, 8.686], [6.875, 0.624, 7.235], [3.033, 4.495, 7.52], [9.944, 7.774, 7.789], [6.655, 0.822, 12.865], [0.224, 3.308, 11.683], [5.924, 9.937, 6.687], [8.842, 2.826, 7.934], [9.811, 9.519, 9.769], [4.935, 7.755, 5.624], [0.576, 4.932, 6.723], [10.242, 9.147, 5.594], [1.336, 7.827, 9.762], [8.316, 10.125, 9.678], [5.761, 2.693, 9.311], [5.98, 1.523, 8.227], [9.426, 7.037, 10.376], [5.326, -0.148, 12.918], [8.961, 4.267, 10.112], [6.195, 6.677, 11.206], [1.67, 0.915, 8.451], [10.326, 1.927, 5.964], [8.086, 10.448, 8.08], [1.986, 4.147, 9.946], [2.037, 9.576, 11.658], [8.653, 7.848, 16.894], [8.994, 0.179, 20.049], [2.064, 4.086, 23.614], [10.188, 1.468, 16.638], [9.07, 5.531, 22.084], [9.432, 0.15, 15.156], [2.517, 8.829, 15.353], [10.637, 9.434, 19.33], [1.436, 0.511, 16.503], [0.688, 7.773, 18.16], [7.313, 1.695, 21.608], [7.472, 1.298, 19.134], [2.058, 1.642, 23.551], [8.147, 1.4, 17.199], [3.813, 2.938, 23.19], [3.532, 7.471, 17.351], [7.314, 2.945, 23.194], [3.622, 1.734, 18.698], [5.568, 9.337, 23.61], [3.96, -0.22, 19.045], [10.811, 6.938, 21.593], [4.965, 6.578, 18.467], [8.718, 2.918, 19.544], [6.732, 8.834, 15.372], [8.138, 9.757, 16.53], [7.12, 8.549, 19.825], [7.318, 9.665, 21.797], [9.07, 9.343, 23.608], [4.06, 3.407, 19.611], [3.818, 4.409, 21.798], [3.829, 4.584, 17.93], [7.402, 4.504, 19.198], [10.814, 9.664, 21.787], [6.146, 2.89, 18.986], [3.812, 1.688, 21.603], [2.22, 5.326, 15.786], [5.568, 0.28, 22.088], [10.817, 8.192, 23.176], [2.065, 0.276, 22.076], [10.806, 1.692, 21.597], [7.161, 9.796, 18.281], [4.288, -0.429, 17.082], [9.193, 5.344, 19.991], [9.066, 1.65, 23.56], [5.568, 5.528, 22.087], [9.934, -0.346, 17.702], [3.819, 8.19, 23.181], [7.328, 6.943, 21.602], [3.821, 6.936, 21.598], [3.819, 9.661, 21.79], [5.562, 4.089, 23.618], [3.793, 4.449, 13.227], [5.064, 8.345, 19.41], [2.067, 6.895, 23.546], [5.706, 0.305, 20.014], [9.397, 6.617, 18.273], [10.613, 3.76, 19.644], [9.077, 6.899, 23.559], [7.316, 4.416, 21.805], [9.125, 8.091, 19.695], [9.065, 0.284, 22.082], [2.066, 5.523, 22.08], [1.846, 3.832, 17.113], [5.56, 1.646, 23.564], [2.083, 0.926, 13.927], [5.572, 6.896, 23.557], [9.067, 4.093, 23.615], [10.816, 4.41, 21.794], [5.42, 5.127, 19.953], [7.322, 8.193, 23.186], [10.813, 2.939, 23.186], [2.068, 9.337, 23.601], [4.722, 8.379, 15.766], [1.669, 7.25, 16.39], [4.784, 6.102, 12.687], [4.242, 7.008, 14.384], [0.52, 3.102, 15.666], [7.06, 6.733, 18.953], [6.299, 5.429, 13.921], [0.626, 2.473, 18.211], [0.596, 9.435, 14.082], [10.619, 7.433, 15.19], [1.896, 3.198, 13.764], [3.124, 0.676, 15.66], [7.932, 6.752, 14.958], [4.67, -0.244, 14.369], [3.262, 2.749, 15.764], [2.128, 4.011, 19.955], [5.758, 6.614, 16.611], [4.656, 4.786, 15.503], [10.986, 5.099, 18.056], [9.403, 5.407, 12.466], [2.06, -0.388, 19.82], [8.212, 5.017, 17.484]]}, "notes_on_the_results": {"known_limit": "Where our DFT code holds a lanthanide's 4f shell in the core, it uses pslibrary's PAW files with an added f projector. That projector was set by agreement with VASP, so a repeat in VASP isn't wholly independent. "}, "run_times": ["melt and quench of 2 cells with the learned potential PET-MAD, 64 runs (166 atoms): 2,256 to 5,454 s each on 4 vCPUs (AMD EPYC, Intel Xeon).", "r²SCAN relaxation in our DFT code, 128 runs (166 atoms): 138 to 1,035 s each on 16 vCPUs (AMD EPYC, Intel Xeon).", "HSE06 single point in our DFT code, 4 runs (166 atoms): 427 to 1,024 s each on 16 vCPUs (AMD EPYC, Intel Xeon)."]}